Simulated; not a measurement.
{"formula": "CsRb2TlCl4", "space_group": "P2/m", "property": "lattice thermal conductivity", "of": {"temperature_K": 300}, "method": {"name": "the phonons' Boltzmann equation with three-phonon, four-phonon and isotope scattering, and wave-like tunnelling between branches, on forces from r²SCAN+rVV10", "program": "The DFT code, phono3py 4.13 and FourPhonon 1.3, with our own scripts for the force constants", "known_error": "In our tests near 300 K, some in PBEsol, crystals that were too anharmonic for this method or had imaginary modes came out at 0.3 to 4 times the measured value."}, "notes": ["Cs and Rb are ordered here on sites with like surroundings, over which a real sample may mix them at random. The conductivity is the ordered model's. Scattering by disorder is left out, so the disordered alloy's may be several times lower, above all where it mixes unlike masses.", "An element's sites are numbered in the order in which the structure lists them.", "Wavevectors q are in the reciprocal axes of the conventional cell.", "The vibrations are calculated without spin–orbit coupling, which can shift them with such heavy atoms.", "The remaining notes are on the crystal's structure and ground state.", "Without spin–orbit coupling, the gap in r²SCAN+rVV10 of a halide of Tl or Pb is typically about 10% too narrow.", "With spin–orbit coupling a gap in r²SCAN+rVV10 is usually too narrow, so it needn't be nearer the real one than the gap without."], "caution": "Some of these results are doubtful; see the notes after them.", "structure": {"cell": {"a": 8.059, "b": 4.658, "c": 8.1, "beta": 109.34}, "sites": [["Cs", "1a", 0, 0, 0], ["Rb", "1f", 0, 0.5, 0.5], ["Rb", "1g", 0.5, 0, 0.5], ["Tl", "1e", 0.5, 0.5, 0], ["Cl", "2m", 0.2591, 0, 0.7478], ["Cl", "2n", 0.2641, 0.5, 0.2594]], "relaxed_in": "r²SCAN+rVV10", "starting_structure": "a calculated one from the Alexandria database"}, "values": {"conductivity_W_per_m_K": null}, "ground_state": {"method": "r²SCAN+rVV10", "program": "dft", "energy_above_hull_meV_per_atom": 31, "magnetic_order": "none"}, "notes_on_the_results": {"notes": ["The conductivity isn't settled, since in displacements as large as thermal motion's at 300 K the cubic forces are 36.1% of the harmonic ones, and we trust force constants of the lattice at rest only up to 30%. The fitted force constants give no imaginary phonon.", "Its phonons' widths are on average 13.6% of their frequencies, where we trust this perturbation theory only up to 8%. Without four-phonon scattering, whose calculated rates are unsure once they are so high, the mean width would be 7.9%. The solution itself came to 0.67 W/(m K), as a mean over directions. That and the figures below may be far off, and count as no values. In our tests, crystals that were too anharmonic mostly came out at 0.4 to 0.9 times their measured conductivities, but CuI at 4 times. The force constants were fitted to the forces in 178 randomly displaced supercells, with Born charges found by perturbation theory with r²SCAN.", "By direction, the solution came to 0.67 W/(m K) along a, 0.68 along b and 0.66 along c, and its principal values are 0.64, 0.68 and 0.68. The lowest lies 25° from the normal to a and b.", "The heat capacity is 1.13 MJ/(m³ K). In displacements as large as classical thermal motion's, the cubic forces are 36% of the harmonic ones. The strongest bonds set that figure, which says little of a loosely held atom. Over all the modes, most of which carry little heat, the phonons' widths are on average 13.6% of their frequencies, and would be 7.9% without four-phonon scattering. Four-phonon collisions make 27% of the scattering of those that carry the heat.", "Half of the heat is carried by phonons below 24 cm⁻¹, and nine tenths below 70, in a spectrum that reaches 177. Half is carried by free paths of over 6.2 nm, in modes that hold 2.4% of the heat capacity. Half is carried by phonons that are faster than 1.4 km/s, and half by those that live longer than 3.9 ps. These medians follow whichever modes still carry the heat, so more scattering can raise them.", "By frequency, in steps of 10 cm⁻¹ from zero, the shares of the heat are 9, 30, 22, 14, 8, 4, 4, 3 and 2%, with 4% above 90. By branch, counted from the lowest at each wavevector, the first 6 carry 32, 20, 12, 9, 5 and 3%, and the other 18 together 19%.", "These are the 8 modes with the largest shares of the heat on this mesh of 1,377 wavevectors, each with its number of equivalent wavevectors, its frequency, speed and lifetime, and their joint share: branch 3 at q = (1/9, 0, 0), ×2, 12 cm⁻¹, 2.4 km/s, 24 ps, 1.2%; branch 3 at q = (0, 0, 1/9), ×2, 12 cm⁻¹, 2.5 km/s, 23 ps, 1.1%; branch 1 at q = (0, 1/17, 0), ×2, 4 cm⁻¹, 0.87 km/s, 200 ps, 1.1%; branch 2 at q = (1/9, 1/17, 0), ×4, 11 cm⁻¹, 2.9 km/s, 9.1 ps, 1.1%; branch 1 at q = (1/9, 0, −1/9), ×2, 5 cm⁻¹, 0.89 km/s, 150 ps, 1.0%; branch 1 at q = (1/9, 1/17, 0), ×4, 6 cm⁻¹, 0.92 km/s, 84 ps, 1.0%; branch 2 at q = (0, 1/17, 1/9), ×4, 11 cm⁻¹, 2.9 km/s, 8.4 ps, 1.0%; branch 1 at q = (0, 1/17, 1/9), ×4, 6 cm⁻¹, 0.92 km/s, 83 ps, 1.0%. The modes nearest Γ also stand for the longer waves that the mesh misses, so their shares, and those of the lowest frequencies, depend on the mesh. The four-phonon rates are sampled at random, so the lifetime and share of a mode that is scattered mostly that way can be far off.", "It would be 32% higher without four-phonon scattering, the same with one isotope of each element, and the same by relaxation times, which treat every collision as resisting the flow. Tunnelling between modes gives 29% of it, or 0.19 W/(m K), which is left out of the shares of the heat above. Our own correction for the longest sound waves, which phono3py's mesh samples poorly, gives 5% of the conductivity. In grains of 100 nm, whose walls scatter every phonon, it is 0.61 W/(m K), or 91% as much. That includes 0.19 W/(m K) of tunnelling, which was calculated again with the walls' scattering added to the modes' widths. Of the heat in those grains, tunnelling aside, half is carried below 27 cm⁻¹ and nine tenths below 73, and the lowest three branches carry 60%. With tunnelling, the conductivity within such a grain is 0.62 W/(m K) along a, 0.62 along b and 0.61 along c. Tunnelling isn't calculated again for the mean values without four-phonon scattering and with one isotope of each element, but is held at 0.19 W/(m K).", "By the fitted force constants, the lowest optical mode at Γ is 26 cm⁻¹, with 31% of its kinetic energy on Cs, 24% on Cl (12% on Cl2 and 12% on Cl1), 24% on Tl and 21% on Rb (13% on Rb2); and the lowest mode of the waves that double the cell, at q = (1/2, 0, 1/2), is 18 cm⁻¹, with 57% of its kinetic energy on Tl, 23% on Cl (22% on Cl1) and 21% on Rb (21% on Rb1). Under 40 cm⁻¹ the fit can be off by tens of cm⁻¹, and can hide a weak instability. A mode can be low because its atoms are heavy, so these shares needn't show which atom is held most loosely.", "At 300 K its phonons are strongly damped. Heat then also shifts their frequencies, which is left out, and can change the value by a third or more.", "A separate calculation of its harmonic spectrum, by frozen waves, found no imaginary mode at its own wavevectors."]}, "run_times": {"this_property": ["Drawing of randomly displaced supercells: 2 s on 4 vCPUs (AMD EPYC).", "r²SCAN+rVV10 single point, 122 runs: from 9 s (32 atoms, 2 k-points) to 26 s (40 atoms, 2 k-points) on 4 vCPUs (Intel Xeon), summing to 32 min.", "r²SCAN+rVV10 single point, 60 runs: from 4 s (40 atoms, 4 k-points) to 29 s (40 atoms, 6 k-points) on 16 vCPUs, summing to 9.8 min.", "r²SCAN DFPT permittivity and Born charges with their ground state (8 atoms, 32 k-points, further k-points of its own for the field's response): 38 s on 16 vCPUs (Intel Xeon).", "phono3py and FourPhonon, phonon Boltzmann transport with three-phonon scattering and randomly sampled four-phonon processes, after a fit of force constants to given forces (8 atoms, 1,377 three-phonon q-points): 6.1 min on 16 vCPUs (AMD EPYC).", "Together these used 6.5 vCPU-hours."]}}